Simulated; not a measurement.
{"formula": "Rh3Zn2Ge2", "space_group": "R-3m", "property": "orbital make-up of the electronic states", "method": {"name": "r²SCAN, with Löwdin's projections of the states", "program": "our DFT code", "known_error": "In our tests on 61 crystals, our DFT code and VASP agreed within 0.05 eV on a centre and 1 point on a share nine times in ten, but another choice of orbitals often changes a share by 10 to 60% of itself, and typically moves a centre by 0.1 eV, or by 0.3 for an early metal's d and 0.7 for a metal's p."}, "notes": ["Our DFT code projects the states on free atoms' orbitals, made orthogonal by Löwdin's method, and our own script averages over energy, so counts and shares are approximate.", "A shell's centre is the mean energy of the middle 80% of its filled states, over all its element's atoms, and its marks are the means around their 10% and 90% points. Its count includes its share of the bonds, so a formally empty shell has one too.", "In our tests against measurement (in arXiv:1505.05245 and arXiv:2007.11150), r²SCAN put the d states of Zn and Cd 1.6 to 3.2 eV too high.", "Energies are from the Fermi level, and states are counted down to −12 eV, or −17 for Zn 3d, Ge 4s and Ge 4p. A shell may have gaps between its marks, so its centre is a mean and needn't be a level. Weight in a distant band can pull a mark far out, and the centre too.", "Densities of states are of both spins, and are converged to about 5%, except beside narrow peaks and in dips. Those at the Fermi level are averaged over about 0.1 eV, so beside a steep edge they take in its tail.", "The rest of the states lies in shells that aren't named, such as most elements' outer s, or in no orbital, as between the atoms. Most metals' empty p shells aren't projected on, so their neighbours' counts and shares take in part of that weight."], "values": {"filled_shells": {"Rh 4d": {"electrons_per_atom": 8.5, "centre_eV": -2.81, "lower_mark_eV": -5.5, "upper_mark_eV": -1.0}, "Zn 3d": {"electrons_per_atom": 10.0, "centre_eV": -7.18, "lower_mark_eV": -7.5, "upper_mark_eV": -6.6}, "Ge 4s": {"electrons_per_atom": 1.4, "centre_eV": -9.57, "lower_mark_eV": -11.1, "upper_mark_eV": -4.0}, "Ge 4p": {"electrons_per_atom": 2.8, "centre_eV": -4.29, "lower_mark_eV": -7.1, "upper_mark_eV": -1.0}}, "states_at_the_fermi_level_per_eV_per_atom": 0.47, "mean_states_per_eV_per_atom_in_ranges_from_the_fermi_level": {"−1.5 to 0 eV": 0.7, "−0.3 to 0 eV": 0.51, "0 to 0.3 eV": 0.37, "0 to 1.5 eV": 0.28}, "shares_at_the_fermi_level_percent": {"Rh 4d": 53, "Ge 4p": 21, "Ge 4s": 3, "Zn 3d": 1, "the rest": 22}, "states_at_the_fermi_level_per_eV_per_atom_of_its_element": {"Rh 4d": 0.58, "Zn 3d": 0.015, "Ge 4s": 0.049, "Ge 4p": 0.35}}, "structure": {"cell": {"a": 4.19, "c": 20.363}, "sites": [["Rh", "3a", 0, 0, 0], ["Rh", "6c", 0, 0, 0.2606], ["Zn", "6c", 0, 0, 0.1344], ["Ge", "6c", 0, 0, 0.3889]], "relaxed_in": "r²SCAN", "starting_structure": "a calculated one from the Alexandria database"}, "ground_state": {"method": "r²SCAN", "program": "our DFT code", "energy_above_hull_meV_per_atom": 83, "magnetic_order": "none"}, "notes_on_the_results": {"notes": ["Within 1.5 eV of the Fermi level the density of states, per eV and atom and averaged over about 0.1 eV, is highest (1.32) at −1.40 eV. It stays above half of that from −2.83 to −0.93 eV, which reaches beyond those 1.5 eV. Within 1.5 eV of the Fermi level it is lowest (0.18) at +1.10 eV."]}, "run_times": {"this_property": ["Our DFT code, r²SCAN single point with density of states (7 atoms, 10×10×10 k-mesh, 18×18×18 k-mesh for the density of states): 19 s on 16 vCPUs (AMD EPYC)."]}}